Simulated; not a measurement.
{"title": "Si₃H₈(g) + H* → SiH₃* + Si₂H₆(g), at a surface Si atom on H-covered Si₀.₅Ge₀.₅(001)-2×1, strained to the lattice of Si (−2.0%)", "sort": "exchange with a surface group", "process": "epitaxy on Si₀.₅Ge₀.₅ from the vapour, or its doping, pretreatment or contamination", "equation": "Si₃H₈(g) + H* → SiH₃* + Si₂H₆(g)", "surface": "H-covered Si₀.₅Ge₀.₅(001)-2×1, strained to the lattice of Si (−2.0%): rows of dimers, eight to a cell. Each dangling bond bears H. The site is a surface Si atom. In the equation, * marks a group on the surface.", "molecules": ["trisilane"], "series": [{"series": "exchange with a surface group, as the crystal changes (reaction: Si₃H₈(g) + H* → SiH₃* + Si₂H₆(g); face: (001)-2×1; cover of the other sites: H; strain: that of growth on Si; at a surface Si atom)", "what_changes": "the crystal", "here": "Si₀.₅Ge₀.₅"}, {"series": "exchange with a surface group, as the reaction changes (crystal: Si₀.₅Ge₀.₅; face: (001)-2×1; cover of the other sites: H; strain: that of growth on Si; at a surface Si atom)", "what_changes": "the reaction", "here": "Si₃H₈(g) + H* → SiH₃* + Si₂H₆(g)"}], "method": {"slab": "The slab has 7 atomic layers, and was built, before its strain, at the weighted mean of the r²SCAN+rVV10 lattice constants of Si and Ge. Its atoms are in one fixed random arrangement, apart from the site's, and other arrangements would give other values. Its lowest two layers are held, as is the underside's ending of H. The top's reconstruction and cover were chosen, and weren't tested against others. For this record DFT relaxed all but the 64 held atoms of the slab's 160 (Ge₅₅Si₅₇H₄₈), in a periodic cell of 15.37 by 15.37 Å at 90° (2.36 nm²) that is 27.5 Å high.", "dft": "Plane-wave PAW DFT in our DFT code, with a cutoff of 510 eV (around which the plane waves fade out), the single k-point (0.25, 0.25), Gaussian smearing of 0.02 eV and a dipole correction. Each gas is one molecule in a box, at the same cutoff. Structures were converged on r²SCAN+rVV10's own forces, to 0.03 eV/Å unless a doubt says otherwise, by our optimiser, in which a learned potential only chooses the next point. Each energy is then a single point with a search for lower electronic states, magnetic ones included. The values in HSE06-D3(BJ), rev-vdW-DF2, RPBE and ωB97M-V are such single points on r²SCAN+rVV10's structures, and not those methods' own minima or saddles. RPBE has no dispersion term, so can put a state that dispersion binds, as it does a large adsorbed molecule, far too high.", "search": "Paths were searched with the potential PET-MAD (PET-MAD-S 1.6, learned from r²SCAN without spin), with D3(BJ) added. From 2 choices of reacting atoms it relaxed 139 poses with the bonds half made, tried to climb from 22 of them to saddles, and drove the bonds from 10 other starts, and found 7 paths, repeats included. The choices were of these sorts: the two bonds swap partners; the molecule's Si atom gives one of its own H atoms to the leaving group, and takes the surface's. 5 of the lowest paths were then tried in DFT. The record gives one that runs downhill from the gas if there is one, and otherwise the lowest, preferring those without side reactions. Each saddle has a negative curvature in DFT, and was followed down on both sides. A lower path, or another reaction altogether, may exist. Any barrier between the gas and the path's start wasn't searched for in DFT.", "clusters": "A value “on a cluster” is the slab's in ωB97M-V, plus the named method's less ωB97M-V's on H18GeSi6, which is cut from each structure around the reacting atoms, with H on its 8 cut bonds. A gas is its own cluster. Those runs are our DFT code's, all-electron and scalar-relativistic, with the functionals in x2c-TZVPPall with added diffuse functions, and with no counterpoise correction. CCSD(T) is on restricted Hartree–Fock orbitals, with a frozen core and frozen natural orbitals, in x2c-TZVPPall, and MP2 adds the step to x2c-QZVPPall with diffuse functions, without extrapolating. Whatever the cluster leaves out, such as most of a molecule's binding by dispersion, stays the hybrid's. As a test of the cut, the change from r²SCAN+rVV10 to ωB97M-V in the barrier differs by 0.07 eV between cluster and slab, or 4% of that value.", "zero_point_terms": "They are harmonic, from the vibrations of 17 atoms at and around the reacting bonds, with all the others held. Each is for r²SCAN+rVV10's own states, and needn't suit a method whose value is between others.", "warnings": "The optimiser's points go through the program's interface for dynamics, which can warn of a trajectory's energy whenever the search jumps to an unrelated structure. A real change of electronic state at a given structure shows against its single point, and is then listed as a doubt."}, "known_errors": ["This sort of step hasn't been checked against measurements. Where 17 of our saddles' energies from the gas were set against experiments, mostly for small molecules on silicon and metals, r²SCAN+rVV10 was off by 0.38 eV on average (70% of their mean size), and too low in 16. On the same structures the error was 0.30 eV (55%) in rev-vdW-DF2, 0.28 eV (51%) in RPBE.", "In 94 random steps of this kind, a second search with two to four times the tries found a path more than 0.1 eV lower, or one with no barrier, in 6, where barriers averaged 1.0 eV. Six slower ones hadn't ended, and neither search can find a mechanism that wasn't among its routes.", "On our structures, mostly of non-metals, VASP's single points repeated 133 of r²SCAN+rVV10's barriers to 0.008 eV on average (1% of their mean size), and 159 reaction energies to 0.012 eV (1%). A finer k-mesh moved such values by under 0.01 eV on average (under 1%), and by 0.17 eV at most.", "Energies are electronic ones, extrapolated to no smearing, with no zero-point, thermal or entropy terms and no spin–orbit coupling. They hold for this slab and coverage, and the slab's size wasn't varied for this case."], "doubts": ["Some of these results are doubtful; see the notes after them."], "reacting_bonds": {"site_and_mechanism": "the molecule's Si atom gives one of its own H atoms to the leaving group, and takes the surface's", "bonds_to_form": ["Si162–Si11", "Si162–H159", "H163–Si161"], "bonds_to_break": ["Si162–Si161", "Si162–H163", "Si11–H159"]}, "outcome": "One saddle was found on the path.", "values": [{"quantity": "barrier", "definition": "The energy of the saddle less that of the adsorbed complex. The path itself starts 1.75 eV above the latter, and no barrier between those two was calculated.", "eV": {"r²SCAN+rVV10": 1.95, "CCSD(T) on a cluster": 2.13, "HSE06-D3(BJ)": 2.06, "rev-vdW-DF2": 1.83, "RPBE": 1.43, "ωB97M-V": 2.03}, "agreement": "The slab's 4 methods with dispersion span 0.23 eV, or 12% of r²SCAN+rVV10's value.", "zero_point_term_to_add_eV": {"r²SCAN+rVV10": -0.04}}, {"quantity": "saddle's energy from the gas", "definition": "The energy of the saddle less that of the reactants apart. It's negative where the saddle lies below the gas's level.", "eV": {"r²SCAN+rVV10": 1.51, "CCSD(T) on a cluster": 1.54, "HSE06-D3(BJ)": 1.37, "rev-vdW-DF2": 1.39, "RPBE": 1.88, "ωB97M-V": 1.42}, "agreement": "The slab's 4 methods with dispersion agree on the sign, and span 0.14 eV, or 9% of r²SCAN+rVV10's value. RPBE, without dispersion, has the same sign as r²SCAN+rVV10.", "zero_point_term_to_add_eV": {"r²SCAN+rVV10": -0.01}}, {"quantity": "reverse barrier", "definition": "The energy of the saddle less that of the path's end.", "eV": {"r²SCAN+rVV10": 1.95, "CCSD(T) on a cluster": 2.09, "HSE06-D3(BJ)": 2.01, "rev-vdW-DF2": 1.85, "RPBE": 1.72, "ωB97M-V": 1.97}, "agreement": "The slab's 4 methods with dispersion span 0.16 eV, or 8% of r²SCAN+rVV10's value.", "zero_point_term_to_add_eV": {"r²SCAN+rVV10": -0.04}}, {"quantity": "largest rise", "definition": "Each method's own largest rise from one state to a later one, between the reactants and the products, among the states that it calculated. In r²SCAN+rVV10 it's from the adsorbed complex to the saddle.", "eV": {"r²SCAN+rVV10": 1.95, "CCSD(T) on a cluster": 2.13, "HSE06-D3(BJ)": 2.06, "rev-vdW-DF2": 1.83, "RPBE": 1.88, "ωB97M-V": 2.03}, "agreement": "The slab's 4 methods with dispersion span 0.23 eV, or 12% of r²SCAN+rVV10's value.", "zero_point_term_to_add_eV": {"r²SCAN+rVV10": -0.04}}, {"quantity": "adsorption energy", "definition": "The energy of the adsorbed complex less that of the reactants apart. It's negative where the gas binds, before it reacts. Only places near the reacting sites were searched.", "eV": {"r²SCAN+rVV10": -0.44, "CCSD(T) on a cluster": -0.59, "HSE06-D3(BJ)": -0.68, "rev-vdW-DF2": -0.44, "RPBE": 0.44, "ωB97M-V": -0.62}, "agreement": "The slab's 4 methods with dispersion agree on the sign, and span 0.24 eV, or 55% of r²SCAN+rVV10's value. RPBE, without dispersion, has the opposite sign to r²SCAN+rVV10.", "zero_point_term_to_add_eV": {"r²SCAN+rVV10": 0.04}}, {"quantity": "reaction energy", "definition": "The energy of the products apart less that of the reactants apart. It's negative where the step releases energy. The surface after was relaxed from this path's end, and may not be in its lowest form.", "eV": {"r²SCAN+rVV10": -0.24, "CCSD(T) on a cluster": -0.28, "HSE06-D3(BJ)": -0.33, "rev-vdW-DF2": -0.26, "RPBE": -0.08, "ωB97M-V": -0.27}, "agreement": "The slab's 4 methods with dispersion agree on the sign, and span 0.09 eV, or 38% of r²SCAN+rVV10's value. RPBE, without dispersion, has the same sign as r²SCAN+rVV10.", "zero_point_term_to_add_eV": {"r²SCAN+rVV10": 0.0}}, {"quantity": "reaction energy before anything leaves", "definition": "The energy of the path's end less that of the reactants apart.", "eV": {"r²SCAN+rVV10": -0.44, "CCSD(T) on a cluster": -0.55, "HSE06-D3(BJ)": -0.64, "rev-vdW-DF2": -0.45, "RPBE": 0.16, "ωB97M-V": -0.55}, "agreement": "The slab's 4 methods with dispersion agree on the sign, and span 0.20 eV, or 45% of r²SCAN+rVV10's value. RPBE, without dispersion, has the opposite sign to r²SCAN+rVV10.", "zero_point_term_to_add_eV": {"r²SCAN+rVV10": 0.03}}, {"quantity": "desorption energy of what leaves", "definition": "The energy of the products apart less that of the path's end. It includes the surface's relaxation afterwards, and no barrier to it was searched for.", "eV": {"r²SCAN+rVV10": 0.2, "CCSD(T) on a cluster": 0.27, "HSE06-D3(BJ)": 0.3, "rev-vdW-DF2": 0.19, "RPBE": -0.23, "ωB97M-V": 0.28}, "agreement": "The slab's 4 methods with dispersion agree on the sign, and span 0.11 eV, or 55% of r²SCAN+rVV10's value. RPBE, without dispersion, has the opposite sign to r²SCAN+rVV10.", "zero_point_term_to_add_eV": {"r²SCAN+rVV10": -0.04}}], "rate_constants": {"about": "log₁₀ of rates in s⁻¹ over one saddle at one site, by harmonic transition-state theory. Each takes its method's energies, and r²SCAN+rVV10's quantum vibrations of the atoms that the zero-point terms cover, with those under 50 cm⁻¹ raised to that. The spread is that of the methods with dispersion. It isn't the whole error, since tunnelling, other paths, anharmonic motion and the other atoms' entropy are left out. None is given where a barrier is too low for the theory, or from a molecule that the method binds by under 3kT. They haven't been checked against measurements, and aren't rates of growth or etching.", "tables": [{"of": "From the gas over the saddle. It's for a free site and an ideal gas at 1 Torr, and holds while adsorbed molecules mostly desorb again. None is given where they would mostly fill the site.", "rates": [{"celsius": 400, "log10_per_second": {"r²SCAN+rVV10": -10.5, "CCSD(T) on a cluster": -10.7, "HSE06-D3(BJ)": -9.4, "rev-vdW-DF2": -9.6, "RPBE": -13.2, "ωB97M-V": -9.8}, "spread_in_decades": 1.3}, {"celsius": 600, "log10_per_second": {"r²SCAN+rVV10": -7.7, "CCSD(T) on a cluster": -7.9, "HSE06-D3(BJ)": -6.9, "rev-vdW-DF2": -7.0, "RPBE": -9.8, "ωB97M-V": -7.2}, "spread_in_decades": 1.0}, {"celsius": 800, "log10_per_second": {"r²SCAN+rVV10": -6.0, "CCSD(T) on a cluster": -6.1, "HSE06-D3(BJ)": -5.3, "rev-vdW-DF2": -5.4, "RPBE": -7.7, "ωB97M-V": -5.5}, "spread_in_decades": 0.8}, {"celsius": 1000, "log10_per_second": {"r²SCAN+rVV10": -4.7, "CCSD(T) on a cluster": -4.8, "HSE06-D3(BJ)": -4.1, "rev-vdW-DF2": -4.2, "RPBE": -6.1, "ωB97M-V": -4.3}, "spread_in_decades": 0.7}]}, {"of": "From the adsorbed complex over the saddle. The molecule can desorb instead, so this doesn't rank gases by how readily they react.", "rates": [{"celsius": 400, "log10_per_second": {"r²SCAN+rVV10": -1.5, "CCSD(T) on a cluster": -2.8, "HSE06-D3(BJ)": -2.3, "rev-vdW-DF2": -0.6, "RPBE": null, "ωB97M-V": -2.1}, "spread_in_decades": 2.2}, {"celsius": 600, "log10_per_second": {"r²SCAN+rVV10": 1.8, "CCSD(T) on a cluster": 0.8, "HSE06-D3(BJ)": 1.2, "rev-vdW-DF2": 2.5, "RPBE": null, "ωB97M-V": 1.3}, "spread_in_decades": 1.7}, {"celsius": 800, "log10_per_second": {"r²SCAN+rVV10": 3.9, "CCSD(T) on a cluster": 3.0, "HSE06-D3(BJ)": 3.4, "rev-vdW-DF2": 4.4, "RPBE": null, "ωB97M-V": 3.5}, "spread_in_decades": 1.4}, {"celsius": 1000, "log10_per_second": {"r²SCAN+rVV10": 5.3, "CCSD(T) on a cluster": 4.6, "HSE06-D3(BJ)": 4.9, "rev-vdW-DF2": 5.8, "RPBE": null, "ωB97M-V": 5.0}, "spread_in_decades": 1.2}]}, {"of": "Backwards from the path's end over the saddle. The molecule can desorb instead, so this doesn't rank gases by how readily they react.", "rates": [{"celsius": 400, "log10_per_second": {"r²SCAN+rVV10": null, "CCSD(T) on a cluster": -3.3, "HSE06-D3(BJ)": -2.7, "rev-vdW-DF2": null, "RPBE": null, "ωB97M-V": -2.4}}, {"celsius": 600, "log10_per_second": {"r²SCAN+rVV10": null, "CCSD(T) on a cluster": 0.2, "HSE06-D3(BJ)": 0.7, "rev-vdW-DF2": null, "RPBE": null, "ωB97M-V": 0.9}}]}]}, "states": {"about": "All of these are r²SCAN+rVV10's, unless a key names another method. An atom's number is its place in the cell, and a bonded neighbour is any atom within about 1.3 times the sum of the covalent radii, which at a saddle can be a mere contact. Energies count from the surface before the step, with any arriving gas far away. An imaginary wavenumber is from DFT's curvature along a direction that the optimiser's model gave, so its size is a lower limit. Stiff vibrations are the harmonic ones above 1300 cm⁻¹, of the atoms around the reacting bonds alone. Bader's charges are left out where their basins were doubtful, and on a slab with covalent bonds between like atoms, where their signs can mislead. Löwdin's are on another scale, and are too positive by the electrons that their orbitals miss, as their mean shows. A slab's gap and edges are those of the whole thin slab at its k-points, surface states and underside included, so they aren't the material's own. Those points omit Γ, so they can overstate even the slab's gap, and serve only to compare states. Where a molecule has no bound empty level, its LUMO is a state of its box. The dipole is the whole cell's, and is positive where its positive end is on top.", "in_order": [{"state": "the surface before the step", "is": "a minimum", "lengths_Å": {"Si11–H159": 1.49}, "stiff_vibrations_per_cm": [2156, 2163], "bonded_neighbours_Å": {"Si11": "H159 1.49, Si27 2.34, Si12 2.39, Ge23 2.38", "H159": "Si11 1.49"}, "loewdin_charges_e": {"Si11": 0.17, "H159": -0.04, "mean of all atoms": 0.03}, "gap_eV": {"r²SCAN+rVV10": 1.87, "HSE06-D3(BJ)": 2.3}, "band_edges_from_the_vacuum_eV": {"r²SCAN+rVV10": {"highest_filled": -5.06, "lowest_empty": -3.19}, "HSE06-D3(BJ)": {"highest_filled": -5.27, "lowest_empty": -2.97}}, "dipole_e_Å": 0.24}, {"state": "the arriving gas", "is": "a molecule of Si₃H₈", "lengths_Å": {"H163–Si161": 3.19, "Si162–Si161": 2.34, "Si162–H163": 1.48}, "stiff_vibrations_per_cm": [2191, 2198, 2209, 2213, 2217, 2218, 2220, 2222], "bonded_neighbours_Å": {"Si161": "H171 1.49, H170 1.49, Si162 2.34, Si166 2.34", "Si162": "H163 1.48, H165 1.49, H164 1.49, Si161 2.34", "H163": "Si162 1.48"}, "loewdin_charges_e": {"Si161": 0.24, "Si162": 0.4, "H163": -0.06, "mean of all atoms": 0.05}, "homo_lumo_gap_eV": {"r²SCAN+rVV10": 6.35, "HSE06-D3(BJ)": 6.88}}, {"state": "the adsorbed complex", "is": "a minimum off the path, the lowest that was found with the gas whole, which may lie at another site", "energy_eV": -0.44, "lengths_Å": {"H163–Si161": 3.15, "Si162–Si161": 2.34, "Si162–H163": 1.49, "Si166–H159": 2.78, "Si161–H159": 2.8}, "bonded_neighbours_Å": {"H159": "Si11 1.49", "Si161": "H170 1.49, H171 1.49, Si162 2.34, Si166 2.35", "Si162": "H165 1.49, H164 1.49, H163 1.49, Si161 2.34", "H163": "Si162 1.49", "Si166": "H167 1.49, H169 1.49, H168 1.49, Si161 2.35"}, "loewdin_charges_e": {"H159": -0.08, "Si161": 0.22, "Si162": 0.39, "H163": -0.06, "Si166": 0.38, "mean of all atoms": 0.03}, "gap_eV": {"r²SCAN+rVV10": 1.87, "HSE06-D3(BJ)": 2.3}, "dipole_e_Å": 0.21}, {"state": "the path's start", "is": "a minimum", "energy_eV": 1.31, "lengths_Å": {"Si162–Si11": 4.18, "Si162–H159": 3.26, "H163–Si161": 2.04, "Si162–Si161": 2.5, "Si162–H163": 1.52, "Si11–H159": 1.49}}, {"state": "the saddle", "is": "a saddle", "energy_eV": 1.51, "lengths_Å": {"Si162–Si11": 3.36, "Si162–H159": 2.52, "H163–Si161": 1.69, "Si162–Si161": 2.68, "Si162–H163": 1.61, "Si11–H159": 1.5}, "angles_deg": {"Si161–Si162–Si11": 155, "H163–Si162–Si11": 163, "H159–Si11–Si162": 45, "Si161–Si162–H159": 131, "H163–Si162–H159": 166, "Si11–H159–Si162": 111, "Si162–Si161–H163": 35, "Si162–H163–Si161": 109}, "imaginary_wavenumber_per_cm": 39, "bonded_neighbours_Å": {"Si11": "H159 1.50, Si27 2.35, Si12 2.39, Ge23 2.38", "H159": "Si11 1.50", "Si161": "H170 1.48, H171 1.49, H163 1.69, Si166 2.33, Si162 2.68", "Si162": "H165 1.51, H164 1.52, H163 1.61, Si161 2.68", "H163": "Si162 1.61, Si161 1.69"}, "loewdin_charges_e": {"Si11": 0.17, "H159": -0.05, "Si161": 0.49, "Si162": 0.12, "H163": -0.03, "mean of all atoms": 0.03}, "gap_eV": {"r²SCAN+rVV10": 1.86, "HSE06-D3(BJ)": 2.29}, "dipole_e_Å": 0.43}, {"state": "the path's end", "is": "a minimum", "energy_eV": -0.44, "lengths_Å": {"Si162–Si11": 2.34, "Si162–H159": 1.49, "H163–Si161": 1.49, "Si162–Si161": 4.1, "Si162–H163": 3.12, "Si11–H159": 3.15}, "bonded_neighbours_Å": {"Si11": "Si162 2.34, Si27 2.35, Si12 2.40, Ge23 2.39", "H159": "Si162 1.49", "Si161": "H171 1.49, H170 1.49, H163 1.49, Si166 2.34", "Si162": "H164 1.49, H165 1.49, H159 1.49, Si11 2.34", "H163": "Si161 1.49"}, "loewdin_charges_e": {"Si11": 0.02, "H159": -0.07, "Si161": 0.38, "Si162": 0.4, "H163": -0.1, "mean of all atoms": 0.03}, "gap_eV": {"r²SCAN+rVV10": 1.86, "HSE06-D3(BJ)": 2.29}, "dipole_e_Å": 0.23}, {"state": "the surface after the step", "is": "a minimum", "lengths_Å": {"Si162–Si11": 2.33, "Si162–H159": 1.49, "Si11–H159": 3.17}, "stiff_vibrations_per_cm": [2154, 2200, 2209, 2212], "bonded_neighbours_Å": {"Si11": "Si162 2.33, Si27 2.35, Si12 2.39, Ge23 2.39", "H159": "Si162 1.49", "Si162": "H165 1.49, H164 1.49, H159 1.49, Si11 2.33"}, "loewdin_charges_e": {"Si11": 0.02, "H159": -0.07, "Si162": 0.41, "mean of all atoms": 0.03}, "gap_eV": {"r²SCAN+rVV10": 1.87, "HSE06-D3(BJ)": 2.29}, "band_edges_from_the_vacuum_eV": {"r²SCAN+rVV10": {"highest_filled": -5.06, "lowest_empty": -3.2}, "HSE06-D3(BJ)": {"highest_filled": -5.28, "lowest_empty": -2.98}}, "dipole_e_Å": 0.23}, {"state": "the leaving gas", "is": "a molecule of Si₂H₆", "lengths_Å": {"H163–Si161": 1.48}, "stiff_vibrations_per_cm": [2207, 2214, 2215, 2216, 2225, 2225], "bonded_neighbours_Å": {"Si161": "H163 1.48, H170 1.48, H171 1.48, Si166 2.34", "H163": "Si161 1.48"}, "loewdin_charges_e": {"Si161": 0.4, "H163": -0.07, "mean of all atoms": 0.05}, "homo_lumo_gap_eV": {"r²SCAN+rVV10": 7.19, "HSE06-D3(BJ)": 7.46}}]}, "structures": {"about": "Positions in Å of the reacting groups and the atoms that hold them, with the vacuum along +z. The slab is periodic in its plane, so two bonded atoms may be printed a cell apart. The minima and saddles are r²SCAN+rVV10's.", "the path's start": "Si11 8.47 7.75 15.32; Si12 10.86 7.71 15.30; Ge23 7.81 5.79 14.13; Si27 7.85 9.63 14.05; H159 7.94 7.76 16.71; Si161 7.41 10.16 19.45; Si162 9.69 9.23 19.03; H163 9.34 10.28 20.08; H164 8.62 8.23 19.39; H165 9.02 9.90 17.86; Si166 5.73 9.21 18.13; H167 4.40 9.67 18.60; H168 5.86 9.56 16.69; H169 5.78 7.73 18.26; H170 7.02 9.91 20.87; H171 7.42 11.64 19.25", "the saddle": "Si11 8.45 7.73 15.31; Si12 10.84 7.70 15.33; Ge23 7.81 5.78 14.10; Si27 7.84 9.63 14.08; H159 7.85 7.64 16.68; Si161 7.97 10.37 20.56; Si162 8.79 9.43 18.19; H163 9.02 10.61 19.26; H164 8.73 8.35 19.24; H165 7.31 9.69 18.07; Si166 5.89 9.32 20.65; H167 5.24 9.50 21.98; H168 5.03 9.94 19.61; H169 6.06 7.88 20.37; H170 8.94 9.92 21.58; H171 7.80 11.85 20.70", "the path's end": "Si11 8.42 7.75 15.33; Si12 10.82 7.72 15.32; Ge23 7.82 5.80 14.10; Si27 7.85 9.62 14.03; H159 6.25 6.69 17.34; Si161 9.38 10.77 19.20; Si162 7.34 7.70 17.40; H163 9.52 9.84 18.05; H164 8.25 7.34 18.51; H165 6.72 9.02 17.69; Si166 7.20 10.84 20.03; H167 7.16 11.78 21.19; H168 6.24 11.32 19.00; H169 6.77 9.50 20.51; H170 10.31 10.33 20.27; H171 9.79 12.13 18.75"}, "notes_on_the_results": {"doubts": ["The path's start lies 1.75 eV above the adsorbed complex. No path up to it was converged, so a higher saddle may lie there. Or a much easier way may start from that complex."]}, "run_times": ["relaxations with the learned potential PET-MAD and D3(BJ) (160 atoms): 22 s on 8 vCPUs (Intel Xeon).", "search for the step's paths with the learned potential PET-MAD and D3(BJ) (171 atoms): 4,537 s on 16 vCPUs (AMD EPYC).", "r²SCAN+rVV10 relaxation in our DFT code, with the learned potential PET-MAD choosing the steps, 5 runs (160 to 171 atoms): 112 to 196 s each on 16 vCPUs (AMD EPYC).", "r²SCAN+rVV10 single point in our DFT code, with a search for lower electronic states, 8 runs (160 to 171 atoms): 175 to 244 s each on 16 vCPUs (AMD EPYC).", "r²SCAN+rVV10 relaxation of a molecule in our DFT code, with the learned potential PET-MAD choosing the steps, 2 runs (8 to 11 atoms): 22 to 24 s each on 8 vCPUs (AMD EPYC, Intel Xeon).", "r²SCAN+rVV10 single point of a molecule in our DFT code, with a search for lower electronic states, 2 runs (8 to 11 atoms): 31 to 36 s each on 8 vCPUs (AMD EPYC, Intel Xeon).", "r²SCAN+rVV10 search for saddles and their ends in our DFT code, with the learned potential PET-MAD choosing the steps (171 atoms): 2,625 s on 16 vCPUs (AMD EPYC).", "rev-vdW-DF2 single point of a molecule in our DFT code, with a search for lower electronic states, 2 runs (8 to 11 atoms): 13 to 25 s each on 8 vCPUs (AMD EPYC).", "RPBE single point of a molecule in our DFT code, with a search for lower electronic states, 2 runs (8 to 11 atoms): 8 to 11 s each on 8 vCPUs (AMD EPYC, Intel Xeon).", "HSE06-D3(BJ) single point of a molecule in our DFT code, with a search for lower electronic states, 2 runs (8 to 11 atoms): 22 to 28 s each on 8 vCPUs (AMD EPYC, Intel Xeon).", "ωB97M-V single point of a molecule in our DFT code, with a search for lower electronic states, 2 runs (8 to 11 atoms): 114 to 118 s each on 8 vCPUs (AMD EPYC, Intel Xeon).", "rev-vdW-DF2 single point in our DFT code, with a search for lower electronic states (160 atoms): 110 s on 16 vCPUs (AMD EPYC).", "RPBE single point in our DFT code, with a search for lower electronic states (160 atoms): 153 s on 16 vCPUs (AMD EPYC).", "HSE06-D3(BJ) single point in our DFT code, with a search for lower electronic states (160 atoms): 28 s on one H200.", "ωB97M-V single point in our DFT code, with a search for lower electronic states (160 atoms): 94 s on one H200.", "rev-vdW-DF2 single points on 4 structures in our DFT code, with a search for lower electronic states (171 atoms): 615 s on 16 vCPUs (AMD EPYC).", "RPBE single points on 4 structures in our DFT code, with a search for lower electronic states (171 atoms): 439 s on 16 vCPUs (AMD EPYC).", "HSE06-D3(BJ) single points on 4 structures in our DFT code, with a search for lower electronic states (171 atoms): 115 s on one H200.", "ωB97M-V single points on 4 structures in our DFT code, with a search for lower electronic states (171 atoms): 406 s on one H200.", "r²SCAN+rVV10 force constants by finite differences in our DFT code, 5 runs (160 to 171 atoms): 844 to 2,373 s each on 16 vCPUs (AMD EPYC).", "r²SCAN+rVV10 force constants by finite differences in our DFT code, 2 runs (8 to 11 atoms): 176 to 328 s each on 8 vCPUs (AMD EPYC, Intel Xeon).", "single points of a molecule or a capped cluster in HSE06-D3(BJ), ωB97M-V, r²SCAN+rVV10, in a triple-zeta basis, in our DFT code, 7 runs (8 to 25 atoms): 5 to 36 s each on 8 vCPUs (AMD EPYC, Intel Xeon).", "CCSD(T) of a molecule or a capped cluster in a triple-zeta basis, with MP2 in a quadruple-zeta one, in our DFT code, 3 runs (8 to 14 atoms): 9 to 43 s each on 8 vCPUs (AMD EPYC, Intel Xeon).", "CCSD(T) of a molecule or a capped cluster in a triple-zeta basis, with MP2 in a quadruple-zeta one, in our DFT code, 4 runs (17 to 25 atoms): 44 to 219 s each on 16 vCPUs (AMD EPYC)."]}